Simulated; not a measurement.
{"formula": "VMnCo4Ga2", "space_group": "R-3m", "property": "phonon-limited electrical resistivity", "method": {"name": "An attempt at harmonic phonons and their coupling to each spin's electrons by linear response in PBEsol, without spin–orbit coupling, and then at the Boltzmann equation with the spins held as they came out, whose result our own script scales to the converged plasma energies", "program": "dft"}, "notes": ["Magnons and disorder of the spins are left out. They add to the resistivity and mix the two spins' currents, the more so the nearer the ordering temperature is, which isn't calculated here.", "These numbers are for spins that are held in order, which can itself make directions differ. If the real crystal orders only below 300 K, or not at all, then at 300 K its current isn't polarised, and any disordered moments may scatter more than the phonons do.", "It's in PBEsol since we don't run r²SCAN's linear response on magnets.", "The remaining notes are on the crystal's structure and ground state.", "r²SCAN can give a metal moments that are too large, or that the real one lacks, and can choose the wrong order."], "caution": "Some of these results are doubtful; see the notes after them.", "values": {"resistivity_300K_microohm_cm": null}, "structure": {"cell": {"a": 4.051, "c": 19.766}, "sites": [["V", "3a", 0, 0, 0], ["Mn", "3b", 0, 0, 0.5], ["Co", "6c", 0, 0, 0.1219], ["Co", "6c", 0, 0, 0.3717], ["Ga", "6c", 0, 0, 0.2477]], "relaxed_in": "r²SCAN", "starting_structure": "a guess, made by putting other elements into another crystal's structure, and relaxing or resizing it with learned potentials"}, "ground_state": {"method": "r²SCAN", "program": "dft", "energy_above_hull_meV_per_atom": 0, "magnetic_order": "antiferromagnetic"}, "notes_on_the_results": {"notes": ["No value is given. It is a semimetal or a poor metal, with a plasma energy of 1.31 eV and 0.62 states per eV per atom in PBEsol for both spins together, whose few or slow carriers depend too much on the functional and the mesh.", "Its Fermi surface has features that are too fine for the mesh. The run's numbers follow all the same. They may be far off.", "The DFT code relaxed the crystal again in PBEsol, starting from the ground state's magnetic order, where its volume is 3.0% smaller. The moments within its atoms' spheres are 24% below the ground state's. Linear response gave its harmonic phonons and their coupling to each spin's electrons, on a mesh that stands for a supercell 16 Å wide.", "With the spins held as they came out, the Boltzmann equation gives a perfect crystal 144 μΩ cm from phonons at 300 K, as the inverse of its mean conductivity. It is 108 in the plane of a and b, and 419 along c. The mean free path, weighted by the current, is 3.16 nm.", "Carriers, in PBEsol: those of each spin have a plasma energy of 0.93 eV and 0.31 states per eV per atom, with λ = 0.21 and λ_tr = 0.20. λ_tr counts each collision by how much it turns the current.", "The two spins conduct alike along every direction, so the current isn't polarised.", "By Drude's formula, the resistivity is scaled from the plasma energies on the Fermi surface's mesh to the converged ones. On half as many points along each axis of that mesh, it differs by up to 35%. For a spin that carries much of the current, the density of states on the mesh for the Fermi surface is 21% below the converged one, so λ is probably about as much too low. The phonons' own mesh wasn't refined. At q = (0, 0, 0.75) and q = (0, 0.5, 0.25) in the reciprocal axes of the cell that is given, where a distortion would double the magnetic cell, the phonons are merely interpolated, so an instability there could be missed."], "on_the_method": {"known_error": "It leaves out magnons and disorder of the spins, and in our tests it gave 0.24 to 0.79 times the measured resistivities of seven magnets that are ordered at 300 K, and Fe's current a polarisation of 21%, against 77% measured in a film (arXiv:2412.20531). Those runs had passed the checks that this one failed."}}, "run_times": {"this_property": ["PBEsol single point (16 atoms, 64 k-points, spin-polarised): 14 s on 4 vCPUs (Intel Xeon).", "PBEsol single point (16 atoms, 432 k-points, spin-polarised): 15 s on 16 vCPUs (Intel Xeon).", "PBEsol relaxation (16 atoms, 256 k-points, spin-polarised, 5 steps): 8 s on 16 vCPUs (AMD EPYC).", "PBEsol DFPT electron–phonon coupling with its ground state and Boltzmann resistivity (16 atoms, 128 k-points, 16-point q-mesh, 3,456-point fine k- and q-mesh, spin-polarised): 11 h on 60 vCPUs (Intel Xeon).", "Together these used 641 vCPU-hours."]}}